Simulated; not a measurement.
{"film": "amorphous In–Ga–Zn oxide (In:Ga:Zn = 3:1:1)", "defect": "two H in an oxygen vacancy", "method": "Plane-wave PAW DFT in VASP 6.6.1, with the potentials In_d, Ga_d_GW, Zn, O and H, at 450 eV, in a periodic amorphous cell of about 72 metal atoms, made self-consistent at the one k-point (¼, ¼, ¼). Each run begins with a rough one in PBEsol, which in a charged cell gives a BRMIX warning, as it starts from neutral atoms. Every run is a single point at a structure that r²SCAN relaxed in our DFT code, in a cell that a learned potential had quenched. A defect's structure is a minimum from a search about one site. It needn't be the lowest there, nor its charge the stable one. The cell has one defect for about 100 O, and a uniform background cancels any charge. Its O are matched to the perfect film's by the least movement, which also names any vacant site, and a distance from the defect is from the nearest of that site and its H. r²SCAN and LAK are meta-GGAs, and HSE06 is a screened hybrid. A quadrupole coupling, as NMR sees it, is C_Q = eQV_zz/h, where V_zz is the largest principal value in size of the electric field gradient at the nucleus, with the atoms at rest and no spin. η is that tensor's asymmetry, from 0 to 1, and near 1 the sign of C_Q means little. Q is 2.85783 for ²H, −25.58 for ¹⁷O, 772 for ¹¹⁵In, 107 for ⁷¹Ga and 122 for ⁶⁷Zn, in mb (Pyykkö, Mol. Phys. 116, 1328, 2018), the last good to 8%. The cores are frozen, so their polarisation is left out. The atoms described are any H, any hydroxyl's O, the nearest metal to any H on metal and, where electrons are trapped, the nearby metal or pair of metals whose spheres gain most s electrons in r²SCAN. Beside an H, those must also match the metals that hold the electrons in our DFT code. If that leaves no O or no metal, the most changed one is added, which is that within 4 Å whose 1s level the defect moves most, up or down. In, Ga and Zn count as bonded to O within 2.65, 2.35 and 2.5 Å, and to H within 2.45, 2.2 and 2.25, and H to O within 1.3.", "film's_making": "The film is modelled by 8 cubic, periodic and stoichiometric cells of 168 atoms, with no surface and no hydrogen of their own. A learned potential cooled each from a melt, at 10 K/ps from 1,900 to 700 K, at no pressure. r²SCAN relaxed the cells to zero pressure, though a cube keeps a shear stress of about 1 GPa, and aged them: it put a vacancy (neutral, and +2) or a proton at each O, or a hydride beside each metal atom, relaxed, undid that and relaxed again, and kept any form that was over 0.04 eV lower with no O–O or metal–metal bond. A wider search can still find lower ones. A sputtered or ALD film isn't made so, and its structure may differ.", "known_errors": "Against PySCF's r²SCAN with all electrons in 11 small molecules, the gradients at In, Ga and Zn were on average 10 to 12% too small with the usual potentials, and 2 to 4% with semicore ones, which free the next s and p shells. With either they were about 4% too small at O, and 3% too large at H. In four cells of amorphous InGaZnO₄, semicore potentials raised In's by 10%, Ga's by 9% and Zn's by 4%. No value here is corrected for that. In five defects' cells with the usual potentials, a cutoff of 600 eV or four k-points moved an element's in r²SCAN by under 1% on average. No larger cell was tried, and no second code has repeated a film.", "lab_check": "Against seven measured couplings of Zn, Ga and O in crystalline oxides and hydroxides, r²SCAN's median miss was 20%, which misses our bar of 15%, LAK's 20% and HSE06's 18%. r²SCAN's were 20 to 26% too small at three Ga, 43% at the one Zn, and up to 17% too large at three O. With semicore potentials, which we tried afterwards, its median miss was 18%. We found none at In or H, or in a film.", "series": "Quadrupole couplings: pairs of H in oxygen vacancies in amorphous In–Ga–Zn oxide (In:Ga:Zn = 3:1:1)", "cell": {"name": "cell 8, site 148", "atoms_with_no_defect": "In42 Ga14 Zn14 O98", "side_Å": 12.97, "film's_density_g/cm³": 6.27}, "charge": "0", "hydrogen_is": "two H on metals", "metals_about_the_vacant_site_in_the_perfect_film": "InGa2", "atoms_within_4_Å_of_the_defect_or_described_below,_by_their_numbers_in_this_cell,_xyz_in_Å": "the vacant site: -0.15 1.44 -0.77; H 167: 0.00 0.00 0.00; H 168: -0.44 2.02 -0.93; Ga 50: -1.37 2.79 0.04; In 21: 1.71 -0.31 0.14; Ga 55: -0.79 1.23 -2.89; Zn 68: -1.24 -1.89 0.51; O 161: 0.07 -2.32 -0.81; O 166: -2.05 0.32 -1.87; O 114: 0.77 2.38 -3.10; O 150: -1.78 4.11 -1.81; O 132: -1.85 -0.85 1.89; O 116: 1.20 4.26 -0.60; O 90: 2.68 1.55 -0.49; O 84: -1.15 2.04 1.85; O 140: 1.89 0.34 2.13; O 77: -3.24 2.25 0.23; In 0: 0.23 4.70 -2.36; O 133: -1.33 4.52 0.74; O 141: 0.07 -0.42 -3.37; In 39: -1.52 -1.63 -2.40; O 153: 2.65 -0.83 -1.79; O 91: -2.02 2.22 -3.90; In 30: 2.77 1.33 -2.56; O 129: 2.63 -2.26 0.71; In 14: 0.68 1.77 3.02; In 4: -2.99 0.83 1.77; O 164: -2.78 -2.28 -0.83; In 41: 1.40 -2.40 -2.49; Ga 51: -3.04 3.75 -3.13; Zn 61: -3.88 0.81 -2.18; In 36: 3.10 3.62 -0.23", "nuclei": [{"nucleus": "²H of atom 167", "is": "an H on metal", "neighbours_(and_how_many_O_each_metal_has)": "In at 1.74 Å (4 O); nearest O at 2.46 and 2.78 Å; H at 2.26 Å", "C_Q_MHz": {"r²SCAN": 0.056, "LAK": 0.058, "HSE06": 0.057}, "η": {"r²SCAN": 0.12, "LAK": 0.12, "HSE06": 0.13}}, {"nucleus": "²H of atom 168", "is": "an H on metal", "neighbours_(and_how_many_O_each_metal_has)": "Ga at 1.55 Å (4 O), Ga at 2.14 Å (4 O); nearest O at 2.52 and 2.52 Å; H at 2.26 Å", "C_Q_MHz": {"r²SCAN": 0.086, "LAK": 0.09, "HSE06": 0.088}, "η": {"r²SCAN": 0.11, "LAK": 0.11, "HSE06": 0.12}}, {"nucleus": "¹⁷O of atom 166", "is": "the most changed O within 4 Å", "neighbours_(and_how_many_O_each_metal_has)": "Ga at 1.86 Å (4 O), Zn at 1.92 Å (4 O), In at 2.09 Å (6 O)", "from_the_defect_Å": 2.47, "in_the_perfect_film": "Zn at 1.87 Å (4 O), Ga at 1.92 Å (6 O), In at 2.03 Å (6 O)", "moved_from_there_Å": 0.27, "in_the_perfect_film_in_r²SCAN": {"C_Q_MHz": 4.68, "η": 0.34}, "C_Q_MHz": {"r²SCAN": 3.93, "LAK": 3.67, "HSE06": 4.09}, "η": {"r²SCAN": 0.54, "LAK": 0.59, "HSE06": 0.5}}, {"nucleus": "¹¹⁵In of atom 21", "is": "the nearest metal to an H on metal", "neighbours": "O at 2.10, 2.19, 2.21 and 2.24 Å; H at 1.74 Å; nearest metal In at 3.33 Å", "from_the_defect_Å": 1.74, "in_the_perfect_film": "O at 2.07, 2.14, 2.15, 2.16 and 2.29 Å; nearest metal In at 3.19 Å", "moved_from_there_Å": 0.56, "in_the_perfect_film_in_r²SCAN": {"C_Q_MHz": -179, "η": 0.81}, "C_Q_MHz": {"r²SCAN": -229, "LAK": -228, "HSE06": -240}, "η": {"r²SCAN": 0.84, "LAK": 0.83, "HSE06": 0.82}}, {"nucleus": "⁷¹Ga of atom 50", "is": "the nearest metal to an H on metal", "neighbours": "O at 1.86, 1.96, 1.97 and 2.31 Å; H at 1.55 Å; nearest metal Zn at 2.84 Å", "from_the_defect_Å": 1.55, "in_the_perfect_film": "O at 1.85, 1.90, 1.97, 2.00 and 2.01 Å; nearest metal Zn at 2.90 Å", "moved_from_there_Å": 0.16, "in_the_perfect_film_in_r²SCAN": {"C_Q_MHz": 22.4, "η": 0.94}, "C_Q_MHz": {"r²SCAN": -35.2, "LAK": -35.4, "HSE06": -36.0}, "η": {"r²SCAN": 0.35, "LAK": 0.35, "HSE06": 0.35}}], "other_atoms_within_4_Å": {"columns": "the atom (and its neighbours), its distance from the defect in Å, C_Q in MHz in the perfect film in r²SCAN, the same here in r²SCAN, LAK and HSE06, and η here in r²SCAN", "rows": ["Ga 55 (4 O and 1 H, was 6 O) 2.14 16.8 30.7 30.9 31.7 0.28", "Zn 68 (4 O) 2.32 20.4 -33.2 -33.6 -34.8 0.47", "O 161 (In3Zn) 2.46 3.67 2.74 2.57 2.79 0.96", "O 114 (In2Ga2) 2.52 1.98 2.65 2.57 2.70 0.93", "O 150 (In2Ga2, was InGa3) 2.64 3.33 2.74 2.59 2.86 0.60", "O 132 (In2Zn) 2.78 5.41 5.65 5.24 5.89 0.09", "O 116 (In3) 2.80 4.23 4.38 3.96 4.67 0.45", "O 90 (In3) 2.85 4.42 4.73 4.26 5.11 0.27", "O 84 (In2GaZn) 2.86 -2.35 -2.20 -2.04 -2.37 0.75", "O 140 (In3) 2.87 4.37 3.56 3.26 3.83 0.74", "O 77 (InGa2) 3.04 5.79 5.55 5.20 5.77 0.36", "In 0 (6 O) 3.12 183 259 256 273 0.28", "O 133 (In2GaZn) 3.13 2.93 2.60 2.46 2.74 0.58", "O 141 (In3Ga) 3.20 4.02 3.90 3.62 4.12 0.41", "In 39 (6 O) 3.28 156 162 160 170 0.50", "O 153 (In4) 3.31 3.09 2.04 1.90 2.15 0.67", "O 91 (InGa2) 3.37 4.48 4.68 4.50 4.81 0.66", "In 30 (6 O) 3.42 -240 -278 -275 -297 0.32", "O 129 (In2Ga, was InGa) 3.54 5.10 5.67 5.27 5.94 0.42", "In 14 (5 O) 3.56 138 -166 -163 -178 0.94", "In 4 (5 O) 3.57 88 87 85 93 0.82", "O 164 (In2GaZn, was InGaZn) 3.69 4.40 4.09 3.78 4.31 0.52", "In 41 (6 O) 3.73 162 -216 -216 -228 0.87", "Ga 51 (5 O) 3.82 19.5 17.6 17.7 18.1 0.91", "Zn 61 (4 O) 3.85 -14.7 -12.6 -12.9 -13.0 0.40", "In 36 (6 O) 3.95 187 164 162 174 0.85"]}, "run_times": ["r²SCAN ground state, with core levels and field gradients, in VASP, 2 runs (168 to 169 atoms): 690 to 779 s each on 16 vCPUs (AMD EPYC).", "LAK ground state, with core levels and field gradients, in VASP (169 atoms): 527 s on 16 vCPUs (AMD EPYC).", "HSE06 ground state, with core levels and field gradients, in VASP (169 atoms): 4,686 s on 16 vCPUs (AMD EPYC)."]}